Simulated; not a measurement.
{"formula": "ScRu2IrC", "space_group": "P4/mmm", "property": "electric field gradients and quadrupole couplings", "method": {"name": "r²SCAN", "program": "dft", "known_error": "These runs use's own PAW data, which differ from the ground state's."}, "notes": ["The gradients are for atoms at rest. Vzz is the tensor's principal value of largest size. A coupling is the size of eQVzz/h, for the isotope's tabulated quadrupole moment Q (Stone, IAEA, INDC(NDS)-0833, 2021).", "Spin–orbit coupling is left out, which can move the gradients at and beside Ir. In our tests it moved some heavy elements' by next to nothing, and Bi's in Bi₂Se₃ by over half."], "caution": "Some of these results are doubtful; see the notes after them.", "values": {"sites": {"Sc": {"Vzz_1e21_V_per_m2": 0.07, "asymmetry": 0.0, "isotope": "45Sc", "quadrupole_coupling_size_MHz": 0.365, "highest_NQR_line_MHz": 0.078}, "Ru": {"Vzz_1e21_V_per_m2": 3.79, "asymmetry": 0.32, "isotope": "101Ru", "quadrupole_coupling_size_MHz": 42.2, "highest_NQR_line_MHz": 12.4}, "Ir": {"Vzz_1e21_V_per_m2": -9.79, "asymmetry": 0.0, "Vzz_axis": "along c (towards a neighbouring C)", "isotope": "191Ir", "quadrupole_coupling_size_MHz": 193, "highest_NQR_line_MHz": 96.5}, "C": {"Vzz_1e21_V_per_m2": 0.09, "asymmetry": 0.0}}}, "structure": {"cell": {"a": 4.082, "c": 4.029}, "sites": [["Sc", "1a", 0, 0, 0], ["Ru", "2e", 0, 0.5, 0.5], ["Ir", "1c", 0.5, 0.5, 0], ["C", "1d", 0.5, 0.5, 0.5]], "relaxed_in": "r²SCAN", "starting_structure": "a calculated one from the Alexandria database"}, "ground_state": {"method": "r²SCAN", "program": "dft", "energy_above_hull_meV_per_atom": 68, "magnetic_order": "none"}, "notes_on_the_results": {"notes": ["By Löwdin's projections in the DFT code, Ir's d orbitals hold 7.85 electrons, and dxy + dx²−y² − (dxz + dyz)/2 − dz² is +0.54, with z along the axis of Vzz. These counts move charge from anions to cations, so they compare only between sites with like neighbours, and to about 0.03 electron. A positive imbalance makes Vzz more positive, but uneven p orbitals, which aren't counted, often outweigh it.", "The gradient at Ir is less sure than the known error says.", "At Sc, Ru and C, a coarser mesh of k-points may change the gradient by up to a quarter, or by 0.04 × 10²¹ V/m² where it is small."]}, "run_times": {"this_property": ["r²SCAN single point with electric field gradients (5 atoms, 5,488 k-points): 24 s on 4 vCPUs (Intel Xeon).", "r²SCAN single point with electric field gradients on a coarser k-mesh as a check (5 atoms, 2,662 k-points): 9 s on 4 vCPUs (AMD EPYC).", "r²SCAN single point (5 atoms, 1,296 k-points): 7 s on 4 vCPUs (AMD EPYC).", "Together these used 2.7 vCPU-minutes."]}}